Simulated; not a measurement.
{"formula": "MgAl2C2", "space_group": "P-3m1", "property": "point defect", "of": {"defect": "Dy on Mg's site"}, "method": {"name": "r²SCAN supercell at one k-point, searched from several starting structures in PBEsol, corrected for its size, and set against HSE06's band edges, with the 4f electrons of Dy held in the core, as many as Dy³⁺ has", "program": "VASP 6.6.1, with our DFT code for the band edges and the permittivity, and pydefect 0.10.1 for the correction", "known_error": "This sort of defect wasn't checked systematically, but donors' levels deeper than 0.1 eV were 0.4 eV from measured ones on average, and anion vacancies' 0.6 eV; any level at which the 4f shell of Dy gains or loses an electron is missing, and so is any charge that needs one; formation energies were 0.5 eV off for Schottky and Frenkel pairs, nearly all in halides, and a like calculation of neutral oxygen vacancies was 0.8 eV off."}, "notes": ["Charges from +1 to −3 were calculated, in a supercell of 90 atoms whose images lie 10.1 Å apart. There, at one mean-value k-point, away from Γ, VASP relaxed 20 defect structures with PBEsol, and then, with r²SCAN, the best at each charge that the defect held. A relaxation stops, often at its first step in the second functional, once it is predicted to gain under 4 meV more in the first or 8 meV in the second, and that gain is counted. One that runs out of steps may have up to 50 meV left. The size correction (after Kumagai and Oba) uses a static permittivity of 15 to 30 by axis.", "Aligned by the mean electrostatic potential, HSE06's valence-band top lies 0.42 eV below r²SCAN's, and its conduction-band bottom 0.04 eV below r²SCAN's, whose gap is 2.12 eV with the supercell's settings. Unless it is said below, a deep level stays put while those edges move, so its depth changes by that edge's shift.", "The remaining notes are on the crystal's structure and ground state.", "The gap in r²SCAN is typically 20 to 30% too narrow, by our tests."], "caution": "Some of these results are doubtful; see the notes after them.", "structure": {"cell": {"a": 3.373, "c": 5.785}, "sites": [["Mg", "1a", 0, 0, 0], ["Al", "2d", "1/3", "2/3", 0.3506], ["C", "2d", "1/3", "2/3", 0.7296]], "relaxed_in": "r²SCAN", "starting_structure": "a measured one from the Crystallography Open Database"}, "values": {"host_band_gap_eV": 2.49, "stable_charges": [1, 0], "further_charges_may_be_stable": true, "transition_levels": [{"charges": "+1/0", "above_valence_band_eV": null, "below_conduction_band_eV": null}], "formation_energy_with_fermi_level_at_valence_band_top_eV": {"+1": -0.61, "0": null}, "formation_energy_with_fermi_level_in_mid_gap_eV": 0.64, "growth_for_these_energies": {"favours_the_defect": "most", "chemical_potentials_from_elements_at_0_K_eV": {"Dy": -1.67, "Mg": 0.0}, "in_equilibrium_with": ["elemental Mg", "solid DyAl₃C₃ from the Materials Project"]}, "unpaired_electrons_outside_4f_shells": {"+1": 0, "0": 1}}, "ground_state": {"method": "r²SCAN", "program": "our DFT code", "energy_above_hull_meV_per_atom": 0, "magnetic_order": "none"}, "notes_on_the_results": {"notes": ["It isn't known whether the defect can turn negative.", "At a charge of +1, it has 6 C at 2.51 Å and 6 Al at 2.88 Å, where Mg had 6 C at 2.50 Å and 6 Al at 2.81 Å. At a charge of 0 the defect has the localised electron. 55% of its orbital is on one Dy. The Dy's 6 bonds to C, of 2.51 Å, lengthen by between 0.02 and 0.05 Å.", "The following capture's numbers are only for information, and aren't settled, since the energy of one of its two charges isn't. At a charge of 0 the defect can capture a hole from the valence-band top, which frees 2.09 eV. The atoms then move, by 0.6 amu^½ Å in mass-weighted distance, and give 0.26 eV to phonons, so the emission peaks at 1.83 eV. Of that relaxation, 0.15 eV is the correction for the cell's size, mostly for the ions' polarisation beyond it. The motion and its forces are only those within the cell. By the forces that set off that motion, the phonons' mean energy is 75 meV, and so the Huang–Rhys factor is 3.5. That makes the band 0.33 eV wide at half its height in the cold, and 0.35 eV at 300 K. The two states' parabolas cross 3.2 eV up, which is the classical barrier to capture without light. Any error in HSE06's gap passes into these energies.", "The 4f electrons of Dy are held in the core, so any band edge, level or trapping that they would bring is left out. At a charge of −1 the extra electrons spread widely from each of the search's usual starting structures that settled in PBEsol, whose conduction band lies too low. So four distorted starting structures were relaxed again at a k-point where that band lies 0.37 eV higher. The lowest structure that kept those electrons localised gave no such state back at the usual k-point, with its atoms held. A DX centre isn't ruled out.", "At a charge of 0 the electron is loosely trapped. In our tests such ones came out up to 1.1 eV deeper than in HSE06, so that charge's energy and levels aren't settled.", "These numbers aren't settled, and are only for information. With the Fermi level at the valence-band top, the formation energy came out at 1.49 eV at a charge of 0. A localised carrier's energy is from an orbital of the distorted cell without it, and moves with its band edge from r²SCAN to HSE06. Counted from the valence-band top, the runs put the level (+1/0) at 2.09 eV.", "With the Fermi level less than 0.61 eV above the valence-band top its energy is below zero, so it would form until it had pushed the Fermi level back.", "Only the nearest neighbours are listed, so longer bonds may be left out. HSE06 often makes so wide a gap too narrow, by a few tenths of an eV or, in the widest, by over 2 eV, so levels may lie further from one edge or both than is given, and one just inside the true gap may be missed. The edges' error also passes into the formation energies of charged states, and of those with a shallow or localised carrier."]}, "run_times": {"this_property": ["Our DFT code, r²SCAN single point (5 atoms, 196 k-points): 5 s on 4 vCPUs (AMD EPYC).", "Our DFT code, HSE06 single point with band energies (5 atoms, 196 k-points, bands at 3 k-points): 16 s on 16 vCPUs (AMD EPYC).", "Our DFT code, r²SCAN single point with band energies (5 atoms, 375 k-points, bands at 4 k-points): 3 s on 4 vCPUs (Intel Xeon 6975P-C).", "Our DFT code, r²SCAN DFPT Γ-point phonons, permittivity and Born charges with their ground state (5 atoms, 196 k-points, further k-points of its own for the field's response): 10 s on 4 vCPUs (AMD EPYC 9R45).", "pydefect, finite-size charge corrections, 31 runs: 1 to 6 s each on 4 vCPUs (AMD EPYC), summing to 97 s.", "Its runs, timed or not, include those on the perfect crystal, and any on an element, but not those behind its hull of competing phases."]}}